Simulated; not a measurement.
{"formula": "Au3In2Sn", "space_group": "Immm", "property": "Mössbauer parameters", "of": {"nucleus": "119Sn"}, "method": {"name": "r²SCAN", "program": "dft", "known_error": "In our tests its isomer shifts missed 27 measured ones by 0.12 mm/s on average, and its splittings were typically a quarter off, and too large for tin(II)."}, "notes": ["The parameters are for atoms at rest. Velocities are for the γ ray of 23.87 keV. The splitting has the sign of eQVzz, for the excited level's tabulated quadrupole moment Q of −132 mb (Stone, IAEA, INDC(NDS)-0833, 2021).", "The isomer shift is against CaSnO₃ or SnO₂, from the density at the nucleus by a straight line that is fitted to the measured shifts of 27 sites. How well it ranks similar crystals hasn't been tested.", "Spin–orbit coupling is left out, which can move the gradients at and beside Au, In and Sn. In our tests it moved some heavy elements' by next to nothing, and Bi's in Bi₂Se₃ by over half.", "Where the asymmetry is near 1, the signs and Vzz's axis say little."], "values": {"sites": {"Sn": {"isomer_shift_mm_per_s": 2.38, "quadrupole_splitting_mm_per_s": 0.25, "Vzz_1e21_V_per_m2": -2.67, "asymmetry": 0.91, "Vzz_axis": "along b (towards a neighbouring Au)"}}}, "structure": {"cell": {"a": 3.957, "b": 5.692, "c": 12.228}, "sites": [["Au", "2a", 0, 0, 0], ["Au", "4i", 0, 0, 0.3335], ["In", "4j", 0.5, 0, 0.167], ["Sn", "2d", 0.5, 0, 0.5]], "relaxed_in": "r²SCAN", "starting_structure": "a calculated one from the Alexandria database"}, "ground_state": {"method": "r²SCAN", "program": "dft", "energy_above_hull_meV_per_atom": 60, "magnetic_order": "none"}, "notes_on_the_results": {"notes": ["At Sn, a coarser mesh of k-points changes the quadrupole splitting by 0.02 mm/s.", "By Löwdin's projections, Sn's valence shell holds 1.70 s and 2.49 p electrons, of which the p orbital along the axis of Vzz holds 0.86 electrons, and the two across it 0.82 each on average. These counts move charge from anions to cations, so they compare only between sites with like neighbours, and to about 0.03 electron. In our tests an imbalance of under 0.2 electron followed the gradient poorly. In a few test crystals an s electron was worth about +3.6 mm/s of shift, and a p electron −0.4."]}, "run_times": {"this_property": ["r²SCAN single point with electric field gradients, 2 runs (6 atoms): 6 s (1,536 k-points) and 16 s (3,000 k-points) on 16 vCPUs (AMD EPYC).", "r²SCAN single point (6 atoms, 648 k-points): 32 s on 4 vCPUs (Intel Xeon).", "Together these used 8.0 vCPU-minutes."]}}